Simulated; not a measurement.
{"material": "amorphous B₆₆Al₂₄Ba₁₀ oxide", "family": "silicate glasses and oxynitrides", "design": {"base": "B", "second": "Ba", "second_percent": 10, "third": "Al", "third_percent": 24, "fourth": null, "fourth_percent": 0, "nitrogen": 0}, "nominal_atomic_percent": {"Al": 9.8, "B": 26.94, "Ba": 4.08, "O": 59.18}, "method": "One cell of this glass, which learned potentials quenched from the melt and DFT then relaxed. One cell's values scatter about the glass's. Springs kept the hot anions from pairing. So fast a quench leaves more disorder than a real glass has, and the composition may really crystallise or unmix. VASP then calculated the cells in r²SCAN+rVV10 at one k-point, without spin. A cell counts as relaxed if no force is over 0.15 eV/Å. A learned potential proposes how the ions follow a strain or a field, and directions in which it slides are pinned. That can leave one cell's modulus a fifth too high. The moduli are Voigt's averages, an upper bound. Neighbours are counted within 1.32 times the cation's usual distance to its three nearest anions, and their means are over the cations. The mean bond length averages each kind of bond's median. The formation energy is from the elements' crystals and molecules, whose runs had their own cutoff and k-meshes, with no correction. The electrons' responses are plain r²SCAN's. The spectrum is of independent electrons on a finer mesh, with the empty bands raised by HSE06's shift. Tauc's line is fitted where α is 30,000 to 200,000 per cm, and no gap is given where it ends well below the cells' lowest transitions. The index is at 633 nm, from ε∞ in a finite field, with that spectrum's dispersion.", "check_against_measurements": {"summary": "Against measurements on dense films and bulk glasses of oxides and oxynitrides, this method's mean error, and its root-mean-square error in a change, were: density 1% low and 5% (45 cases); Young's modulus 18% low and 21% (29 cases); index 1% high and 3% (34 cases); dielectric constant κ 3% low and 37% (76 cases); Tauc gap 13% low and 23% (31 cases, and 1 with no value). Over amorphous materials of all sorts, they were 1% high and 2% for 50 bond lengths, and 1% high and 13% for 53 coordination numbers. No formation energy or thermal conductivity was compared.", "properties": {"density": {"bar": "met", "least_change_taken_as_resolved": "12%"}, "Young's modulus": {"bar": "missed, with an error in a change of 21% (23% among films), against a bar of 11% and 64% for predicting no change", "least_change_taken_as_resolved": "26%"}, "refractive index": {"bar": "missed, with an error in a change of 4.1% among films, against a bar of 3.5% and 19% for predicting no change", "least_change_taken_as_resolved": "7%"}, "dielectric constant κ": {"bar": "missed, with an error in a change of 37% (45% among films), against a bar of 15% and 90% for predicting no change", "least_change_taken_as_resolved": "57%"}, "Tauc gap": {"bar": "missed, with an error in a change of 23%, against a bar of 9% and 39% for predicting no change", "least_change_taken_as_resolved": "26%"}, "mean bond length": {"bar": "missed, with an error in a change of 2.7% among films, against a bar of 2% and 22% for predicting no change", "least_change_taken_as_resolved": "4%"}, "mean coordination number": {"bar": "missed, with an error in a change of 13% (15% among films), against a bar of 10% and 69% for predicting no change", "least_change_taken_as_resolved": "17%"}}}, "atoms_in_the_cell": {"Al": 10, "B": 26, "Ba": 4, "O": 58}, "density_g_per_cm3": 2.746, "youngs_modulus_gpa": 45.785, "mean_coordination": 4.0, "mean_bond_length_angstrom": 1.803, "formation_energy_ev_per_atom": -2.796, "static_dielectric_constant": 5.793, "refractive_index": 1.561, "tauc_gap_ev": 6.924, "bulk_modulus_gpa": 38.233, "shear_modulus_gpa": 17.604, "electronic_dielectric_constant": 2.403, "hse06_gap_between_levels_at_gamma_ev": 6.244, "failures": [], "structure_from_the_learned_potential": {"cubic_cell_side_angstrom": 10.67, "positions_angstrom": {"Al": [[10.13, 10.287, 4.689], [5.684, 0.226, 2.285], [4.771, 3.134, 7.04], [1.19, 10.013, 10.322], [3.534, 8.89, 2.073], [3.712, 3.624, 10.535], [8.8, 2.223, 9.168], [3.7, 5.246, 2.099], [7.567, 7.009, 8.438], [7.778, 6.253, 3.583]], "B": [[2.141, 3.664, 8.224], [0.596, 4.444, 6.5], [7.949, 9.033, 6.379], [2.225, 1.478, 3.754], [7.881, 8.286, 0.405], [0.139, 2.05, 5.939], [0.804, 3.738, 10.446], [3.981, 0.078, 10.532], [0.971, 5.601, 1.253], [8.441, 4.522, 7.472], [10.594, 0.589, 7.99], [5.085, 5.762, 7.903], [5.385, 5.232, 3.672], [3.787, 6.724, 0.179], [6.88, 4.621, 1.677], [0.278, 1.862, 0.353], [2.033, 3.34, 2.07], [6.897, 2.377, 0.622], [1.9, 9.771, 4.067], [5.198, 1.552, 9.079], [3.426, 7.292, 8.445], [9.491, 5.57, 5.49], [4.522, 1.718, 4.619], [8.634, 9.71, 2.213], [1.079, 8.026, 0.769], [6.547, 8.576, 2.401]], "Ba": [[7.452, 1.322, 5.848], [3.026, 0.05, 7.277], [0.087, 7.818, 7.684], [5.067, 7.853, 5.269]], "O": [[2.096, 3.55, 9.651], [6.387, 5.536, 4.485], [0.435, 3.365, 5.705], [9.279, 6.29, 4.416], [5.048, 0.327, 9.678], [7.666, 1.771, 10.345], [5.479, 1.638, 7.744], [7.929, 5.268, 2.162], [0.494, 5.041, 0.095], [3.71, 5.978, 8.031], [8.501, 5.529, 8.358], [1.776, 4.859, 2.136], [3.385, 3.355, 1.568], [8.114, 7.87, 9.819], [6.941, 3.777, 0.631], [1.892, 9.057, 1.214], [0.609, 8.291, 10.201], [2.754, 0.127, 9.972], [5.219, 9.026, 2.762], [9.31, 0.804, 8.292], [2.965, 8.201, 7.603], [3.084, 3.053, 7.526], [4.193, 10.438, 1.18], [4.832, 2.693, 9.714], [7.145, 7.831, 3.423], [6.725, 9.565, 6.208], [3.565, 7.567, 9.827], [1.849, 2.675, 3.255], [1.058, 2.861, 0.997], [5.556, 4.588, 7.463], [1.706, 0.301, 3.325], [7.273, 10.023, 2.414], [0.703, 10.298, 8.546], [8.903, 8.944, 1.109], [1.121, 4.425, 7.759], [2.877, 8.92, 3.742], [3.142, 1.453, 4.807], [10.099, 1.369, 5.034], [8.586, 4.734, 6.095], [10.423, 2.742, 9.998], [3.938, 5.348, 0.137], [5.863, 6.839, 8.154], [4.057, 5.47, 3.834], [8.352, 3.213, 7.828], [3.725, 7.101, 1.509], [9.566, 10.066, 3.093], [8.196, 7.849, 7.032], [1.046, 9.605, 5.118], [6.154, 1.714, 1.508], [5.077, 2.698, 5.376], [5.265, 0.893, 3.876], [0.619, 1.446, 7.099], [0.197, 0.587, 0.452], [5.591, 4.831, 2.302], [0.105, 5.646, 6.087], [0.886, 6.91, 1.529], [6.68, 8.081, 1.049], [9.096, 9.69, 5.942]]}}, "structure_relaxed_by_dft": {"cubic_cell_side_angstrom": 10.704, "positions_angstrom": {"Al": [[10.157, 10.322, 4.705], [5.705, 0.216, 2.302], [4.789, 3.146, 7.066], [1.204, 10.04, 10.352], [3.551, 8.913, 2.081], [3.735, 3.64, 10.568], [8.836, 2.231, 9.186], [3.711, 5.259, 2.105], [7.581, 7.053, 8.456], [7.796, 6.267, 3.6]], "B": [[2.158, 3.68, 8.253], [0.595, 4.467, 6.531], [7.954, 9.086, 6.39], [2.234, 1.477, 3.765], [7.897, 8.316, 0.407], [0.158, 2.061, 5.965], [0.813, 3.739, 10.48], [4.008, 0.064, 10.564], [0.974, 5.615, 1.256], [8.456, 4.551, 7.498], [10.653, 0.603, 8.016], [5.107, 5.777, 7.928], [5.395, 5.247, 3.687], [3.814, 6.744, 0.184], [6.887, 4.631, 1.683], [0.289, 1.854, 0.351], [2.042, 3.346, 2.076], [6.916, 2.374, 0.615], [1.902, 9.798, 4.079], [5.225, 1.553, 9.112], [3.443, 7.312, 8.479], [9.511, 5.59, 5.511], [4.529, 1.726, 4.635], [8.66, 9.746, 2.225], [1.084, 8.048, 0.768], [6.567, 8.6, 2.426]], "Ba": [[7.485, 1.361, 5.846], [3.055, 0.052, 7.321], [0.074, 7.882, 7.692], [5.081, 7.88, 5.288]], "O": [[2.111, 3.561, 9.685], [6.404, 5.548, 4.499], [0.424, 3.386, 5.737], [9.3, 6.306, 4.428], [5.07, 0.318, 9.698], [7.674, 1.792, 10.344], [5.502, 1.654, 7.771], [7.936, 5.275, 2.179], [0.492, 5.042, 0.105], [3.728, 5.992, 8.068], [8.502, 5.568, 8.377], [1.781, 4.869, 2.137], [3.397, 3.374, 1.569], [8.112, 7.906, 9.85], [6.942, 3.781, 0.637], [1.915, 9.073, 1.211], [0.612, 8.319, 10.232], [2.775, 0.107, 10.009], [5.235, 9.053, 2.783], [9.364, 0.819, 8.309], [2.977, 8.225, 7.637], [3.105, 3.067, 7.555], [4.227, 10.456, 1.182], [4.84, 2.68, 9.766], [7.155, 7.843, 3.445], [6.729, 9.628, 6.208], [3.591, 7.588, 9.863], [1.869, 2.681, 3.265], [1.072, 2.856, 0.996], [5.576, 4.596, 7.495], [1.712, 0.3, 3.343], [7.295, 10.049, 2.44], [0.724, 10.34, 8.577], [8.921, 8.979, 1.112], [1.145, 4.447, 7.783], [2.892, 8.955, 3.751], [3.15, 1.447, 4.822], [10.157, 1.365, 5.062], [8.595, 4.763, 6.117], [10.46, 2.742, 10.03], [3.951, 5.363, 0.141], [5.878, 6.867, 8.159], [4.064, 5.487, 3.847], [8.394, 3.236, 7.858], [3.746, 7.122, 1.516], [9.592, 10.108, 3.105], [8.198, 7.903, 7.053], [1.037, 9.626, 5.127], [6.199, 1.692, 1.512], [5.082, 2.703, 5.402], [5.275, 0.914, 3.875], [0.649, 1.456, 7.123], [0.214, 0.579, 0.45], [5.596, 4.848, 2.309], [0.082, 5.667, 6.131], [0.886, 6.927, 1.529], [6.701, 8.106, 1.068], [9.107, 9.738, 5.949]]}}, "run_times": ["melt and quench on the learned potential PET-MAD-S 1.6 (with VASP's single points, to correct its pressure), 6 runs (98 to 103 atoms): 6,654 to 9,600 s each on 4 vCPUs (AMD EPYC).", "r²SCAN+rVV10 relaxation in VASP, 6 runs (98 to 103 atoms): 292 to 955 s each on 16 vCPUs (AMD EPYC, Intel Xeon).", "r²SCAN response to a field in VASP, 4 runs (98 to 103 atoms): 756 to 1,403 s each on 16 vCPUs (AMD EPYC, Intel Xeon).", "r²SCAN+rVV10 force constants in VASP, 4 runs (98 to 103 atoms): 419 to 661 s each on 16 vCPUs (AMD EPYC, Intel Xeon).", "r²SCAN+rVV10 elastic constants in VASP, 4 runs (98 to 103 atoms): 657 to 925 s each on 16 vCPUs (AMD EPYC, Intel Xeon).", "HSE06 levels in VASP, 4 runs (98 to 103 atoms): 103 to 179 s each on 16 vCPUs (AMD EPYC, Intel Xeon).", "r²SCAN optical spectrum in VASP, 4 runs (98 to 103 atoms): 346 to 581 s each on 16 vCPUs (AMD EPYC, Intel Xeon).", "r²SCAN+rVV10 elastic constants in VASP, with no result, 2 runs: 864 to 2,268 s each on 16 vCPUs (AMD EPYC)."]}